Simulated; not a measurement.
{"formula": "TlNdMo2O8", "space_group": "P4/nnc", "property": "shifts of the vibrations at Γ with pressure", "method": {"name": "harmonic modes at Γ, from force constants by perturbation theory in r²SCAN, in cells with 2% less and more volume, with the shape and atoms relaxed", "program": "Our DFT code, with our own scripts for the modes and their slopes", "known_error": "In our tests on 14 insulators without moments, half of 62 measured slopes, all under 10 cm⁻¹ per GPa, were met within 0.4, and nine in ten within 1.1."}, "notes": ["A Grüneisen parameter is −d ln ν/d ln V, and a slope is that times the frequency over the bulk modulus, both at zero pressure and 0 K.", "Under 50 cm⁻¹ neither a Grüneisen parameter nor a slope counts as a value, since a small error in the forces can change them much.", "In our tests, two codes' Grüneisen parameters differed by up to 0.15 for lines above 170 cm⁻¹, and mostly by up to 0.4 for those from 90 to 150, and none under 90 was compared. For a line near 90 cm⁻¹ that pressure softens fast, they were −5.9 and −4.4.", "Polar modes are taken at their transverse frequencies.", "The vibrations are calculated without spin–orbit coupling, which can shift them with such heavy atoms.", "Our tests of these vibrations against measurement had no crystal with a partly filled 4f shell in the core.", "The remaining notes are on the crystal's structure and ground state.", "Nd is calculated as trivalent, with its 4f electrons held in the core, so their moment and levels are left out. Its PAW file is pslibrary's, regenerated with an added f projector that was set by agreement with VASP.", "The gap in r²SCAN is usually too narrow, but the 4f levels that are left out, above all Pr's and Tb's, can really lie inside a wide gap, and make the real one narrower still.", "The ground state's values with spin–orbit coupling are our DFT code's without it, plus the changes that VASP finds in r²SCAN, since our DFT code can't add it with our PAW files that hold 4f electrons in the core."], "structure": {"origin_choice": 2, "cell": {"a": 6.291, "c": 9.58}, "sites": [["Tl", "2a", 0.25, 0.25, 0.25], ["Nd", "2b", 0.25, 0.25, 0.75], ["Mo", "4d", 0.25, 0.75, 0], ["O", "16k", 0.0569, 0.6341, 0.1107]], "relaxed_in": "r²SCAN", "starting_structure": "a calculated one from the Materials Project"}, "values": {"highest_mode_slope_cm-1_per_GPa": 3.4, "highest_mode_gruneisen_parameter": 0.19, "least_gruneisen_parameter_of_modes_from_50_cm-1": -0.3, "modes": [{"frequency_cm-1": 33, "symmetry": "Eg", "allowed_in": "Raman", "gruneisen_parameter": null, "slope_cm-1_per_GPa": null, "kinetic_energy_and_motion": "Tl 99%"}, {"frequency_cm-1": 39, "symmetry": "A2g", "allowed_in": "neither Raman nor infrared", "gruneisen_parameter": null, "slope_cm-1_per_GPa": null, "kinetic_energy_and_motion": "Tl 98%"}, {"frequency_cm-1": 39, "symmetry": "Eu", "allowed_in": "infrared", "gruneisen_parameter": null, "slope_cm-1_per_GPa": null, "kinetic_energy_and_motion": "Tl 68%"}, {"frequency_cm-1": 44, "symmetry": "A2u", "allowed_in": "infrared", "gruneisen_parameter": null, "slope_cm-1_per_GPa": null, "kinetic_energy_and_motion": "Tl 69%"}, {"frequency_cm-1": 85, "symmetry": "Eg", "allowed_in": "Raman", "gruneisen_parameter": 0.6, "slope_cm-1_per_GPa": 1.0, "kinetic_energy_and_motion": "Nd 46%, Mo 31%, O 23%"}, {"frequency_cm-1": 85, "symmetry": "Eu", "allowed_in": "infrared", "gruneisen_parameter": -0.2, "slope_cm-1_per_GPa": -0.3, "kinetic_energy_and_motion": "O 59%, Mo 41%; shifts MoO₄ groups"}, {"frequency_cm-1": 123, "symmetry": "Eg", "allowed_in": "Raman", "gruneisen_parameter": 0.0, "slope_cm-1_per_GPa": 0.0, "kinetic_energy_and_motion": "Mo 69%, O 30%; shifts MoO₄ groups"}, {"frequency_cm-1": 131, "symmetry": "B1g", "allowed_in": "Raman", "gruneisen_parameter": 1.7, "slope_cm-1_per_GPa": 4.2, "kinetic_energy_and_motion": "Mo 63%, O 37%; shifts MoO₄ groups"}, {"frequency_cm-1": 138, "symmetry": "B2g", "allowed_in": "Raman", "gruneisen_parameter": 2.5, "slope_cm-1_per_GPa": 6.7, "kinetic_energy_and_motion": "Mo 62%, O 38%; shifts MoO₄ groups"}, {"frequency_cm-1": 140, "symmetry": "Eu", "allowed_in": "infrared", "gruneisen_parameter": 0.5, "slope_cm-1_per_GPa": 1.3, "kinetic_energy_and_motion": "O 76%, Mo 24%; turns MoO₄ groups"}, {"frequency_cm-1": 141, "symmetry": "A2g", "allowed_in": "neither Raman nor infrared", "gruneisen_parameter": 0.4, "slope_cm-1_per_GPa": 1.2, "kinetic_energy_and_motion": "Nd 77%, O 21%"}, {"frequency_cm-1": 142, "symmetry": "A1u", "allowed_in": "neither Raman nor infrared", "gruneisen_parameter": 0.8, "slope_cm-1_per_GPa": 2.2, "kinetic_energy_and_motion": "Mo 67%, O 33%; shifts MoO₄ groups"}, {"frequency_cm-1": 147, "symmetry": "Eg", "allowed_in": "Raman", "gruneisen_parameter": 0.7, "slope_cm-1_per_GPa": 1.9, "kinetic_energy_and_motion": "Mo 40%, Nd 34%, O 25%"}, {"frequency_cm-1": 149, "symmetry": "A2u", "allowed_in": "infrared", "gruneisen_parameter": 1.2, "slope_cm-1_per_GPa": 3.6, "kinetic_energy_and_motion": "Nd 67%, Mo 18%, O 15%"}, {"frequency_cm-1": 155, "symmetry": "Eu", "allowed_in": "infrared", "gruneisen_parameter": 0.7, "slope_cm-1_per_GPa": 2.0, "kinetic_energy_and_motion": "Nd 55%, O 31%"}, {"frequency_cm-1": 181, "symmetry": "Eu", "allowed_in": "infrared", "gruneisen_parameter": 0.27, "slope_cm-1_per_GPa": 0.9, "kinetic_energy_and_motion": "O 78%; turns MoO₄ groups"}, {"frequency_cm-1": 185, "symmetry": "Eg", "allowed_in": "Raman", "gruneisen_parameter": 2.29, "slope_cm-1_per_GPa": 8.2, "kinetic_energy_and_motion": "O 93%; turns MoO₄ groups"}, {"frequency_cm-1": 188, "symmetry": "B2u", "allowed_in": "neither Raman nor infrared", "gruneisen_parameter": 1.59, "slope_cm-1_per_GPa": 5.8, "kinetic_energy_and_motion": "O 100%; turns MoO₄ groups"}, {"frequency_cm-1": 195, "symmetry": "B1u", "allowed_in": "neither Raman nor infrared", "gruneisen_parameter": 1.52, "slope_cm-1_per_GPa": 5.7, "kinetic_energy_and_motion": "O 100%; turns MoO₄ groups"}, {"frequency_cm-1": 196, "symmetry": "A2g", "allowed_in": "neither Raman nor infrared", "gruneisen_parameter": 1.71, "slope_cm-1_per_GPa": 6.5, "kinetic_energy_and_motion": "O 82%, Nd 18%; turns MoO₄ groups"}, {"frequency_cm-1": 203, "symmetry": "Eg", "allowed_in": "Raman", "gruneisen_parameter": 1.43, "slope_cm-1_per_GPa": 5.6, "kinetic_energy_and_motion": "O 87%; turns MoO₄ groups"}, {"frequency_cm-1": 264, "symmetry": "A1g", "allowed_in": "Raman", "gruneisen_parameter": 1.81, "slope_cm-1_per_GPa": 9.2, "kinetic_energy_and_motion": "O 100%; turns MoO₄ groups"}, {"frequency_cm-1": 272, "symmetry": "A2u", "allowed_in": "infrared", "gruneisen_parameter": -0.3, "slope_cm-1_per_GPa": -1.6, "kinetic_energy_and_motion": "O 90%; bends MoO₄ groups"}, {"frequency_cm-1": 294, "symmetry": "B2u", "allowed_in": "neither Raman nor infrared", "gruneisen_parameter": 0.04, "slope_cm-1_per_GPa": 0.2, "kinetic_energy_and_motion": "O 100%; bends MoO₄ groups"}, {"frequency_cm-1": 300, "symmetry": "A1u", "allowed_in": "neither Raman nor infrared", "gruneisen_parameter": -0.17, "slope_cm-1_per_GPa": -1.0, "kinetic_energy_and_motion": "O 96%; bends MoO₄ groups"}, {"frequency_cm-1": 304, "symmetry": "B2g", "allowed_in": "Raman", "gruneisen_parameter": 0.41, "slope_cm-1_per_GPa": 2.4, "kinetic_energy_and_motion": "O 89%; bends MoO₄ groups"}, {"frequency_cm-1": 314, "symmetry": "B1g", "allowed_in": "Raman", "gruneisen_parameter": 0.35, "slope_cm-1_per_GPa": 2.1, "kinetic_energy_and_motion": "O 89%; bends MoO₄ groups"}, {"frequency_cm-1": 324, "symmetry": "Eu", "allowed_in": "infrared", "gruneisen_parameter": 0.51, "slope_cm-1_per_GPa": 3.2, "kinetic_energy_and_motion": "O 82%, Mo 16%; bends MoO₄ groups"}, {"frequency_cm-1": 330, "symmetry": "Eu", "allowed_in": "infrared", "gruneisen_parameter": 0.34, "slope_cm-1_per_GPa": 2.1, "kinetic_energy_and_motion": "O 84%, Mo 16%; bends MoO₄ groups"}, {"frequency_cm-1": 336, "symmetry": "B1u", "allowed_in": "neither Raman nor infrared", "gruneisen_parameter": 0.1, "slope_cm-1_per_GPa": 0.6, "kinetic_energy_and_motion": "O 100%; bends MoO₄ groups"}, {"frequency_cm-1": 339, "symmetry": "Eg", "allowed_in": "Raman", "gruneisen_parameter": 0.73, "slope_cm-1_per_GPa": 4.8, "kinetic_energy_and_motion": "O 94%; bends MoO₄ groups"}, {"frequency_cm-1": 346, "symmetry": "A2u", "allowed_in": "infrared", "gruneisen_parameter": 0.47, "slope_cm-1_per_GPa": 3.1, "kinetic_energy_and_motion": "O 89%; bends MoO₄ groups"}, {"frequency_cm-1": 349, "symmetry": "Eg", "allowed_in": "Raman", "gruneisen_parameter": 0.64, "slope_cm-1_per_GPa": 4.3, "kinetic_energy_and_motion": "O 93%; bends MoO₄ groups"}, {"frequency_cm-1": 363, "symmetry": "A2g", "allowed_in": "neither Raman nor infrared", "gruneisen_parameter": 0.8, "slope_cm-1_per_GPa": 5.6, "kinetic_energy_and_motion": "O 97%; bends MoO₄ groups"}, {"frequency_cm-1": 376, "symmetry": "B2g", "allowed_in": "Raman", "gruneisen_parameter": 0.68, "slope_cm-1_per_GPa": 4.9, "kinetic_energy_and_motion": "O 93%; bends MoO₄ groups"}, {"frequency_cm-1": 379, "symmetry": "A1g", "allowed_in": "Raman", "gruneisen_parameter": 0.76, "slope_cm-1_per_GPa": 5.6, "kinetic_energy_and_motion": "O 100%; bends MoO₄ groups"}, {"frequency_cm-1": 396, "symmetry": "A1u", "allowed_in": "neither Raman nor infrared", "gruneisen_parameter": 0.68, "slope_cm-1_per_GPa": 5.2, "kinetic_energy_and_motion": "O 91%; bends MoO₄ groups"}, {"frequency_cm-1": 400, "symmetry": "B1g", "allowed_in": "Raman", "gruneisen_parameter": 0.71, "slope_cm-1_per_GPa": 5.5, "kinetic_energy_and_motion": "O 96%; bends MoO₄ groups"}, {"frequency_cm-1": 791, "symmetry": "Eu", "allowed_in": "infrared", "gruneisen_parameter": 0.1, "slope_cm-1_per_GPa": 1.6, "kinetic_energy_and_motion": "O 80%, Mo 20%; stretches Mo–O antisymmetrically"}, {"frequency_cm-1": 794, "symmetry": "B2g", "allowed_in": "Raman", "gruneisen_parameter": 0.23, "slope_cm-1_per_GPa": 3.6, "kinetic_energy_and_motion": "O 80%, Mo 20%; stretches Mo–O antisymmetrically"}, {"frequency_cm-1": 796, "symmetry": "B1g", "allowed_in": "Raman", "gruneisen_parameter": 0.09, "slope_cm-1_per_GPa": 1.4, "kinetic_energy_and_motion": "O 78%, Mo 22%; stretches Mo–O antisymmetrically"}, {"frequency_cm-1": 802, "symmetry": "A2u", "allowed_in": "infrared", "gruneisen_parameter": 0.1, "slope_cm-1_per_GPa": 1.5, "kinetic_energy_and_motion": "O 77%, Mo 23%; stretches Mo–O antisymmetrically"}, {"frequency_cm-1": 806, "symmetry": "Eu", "allowed_in": "infrared", "gruneisen_parameter": 0.1, "slope_cm-1_per_GPa": 1.6, "kinetic_energy_and_motion": "O 81%, Mo 19%; stretches Mo–O antisymmetrically"}, {"frequency_cm-1": 814, "symmetry": "Eg", "allowed_in": "Raman", "gruneisen_parameter": 0.15, "slope_cm-1_per_GPa": 2.4, "kinetic_energy_and_motion": "O 77%, Mo 23%; stretches Mo–O antisymmetrically"}, {"frequency_cm-1": 831, "symmetry": "Eg", "allowed_in": "Raman", "gruneisen_parameter": 0.13, "slope_cm-1_per_GPa": 2.1, "kinetic_energy_and_motion": "O 78%, Mo 22%; stretches Mo–O antisymmetrically"}, {"frequency_cm-1": 914, "symmetry": "A2g", "allowed_in": "neither Raman nor infrared", "gruneisen_parameter": 0.08, "slope_cm-1_per_GPa": 1.4, "kinetic_energy_and_motion": "O 100%; stretches Mo–O symmetrically"}, {"frequency_cm-1": 916, "symmetry": "B1u", "allowed_in": "neither Raman nor infrared", "gruneisen_parameter": 0.11, "slope_cm-1_per_GPa": 2.0, "kinetic_energy_and_motion": "O 100%; stretches Mo–O symmetrically"}, {"frequency_cm-1": 919, "symmetry": "B2u", "allowed_in": "neither Raman nor infrared", "gruneisen_parameter": 0.15, "slope_cm-1_per_GPa": 2.7, "kinetic_energy_and_motion": "O 100%; stretches Mo–O symmetrically"}, {"frequency_cm-1": 924, "symmetry": "A1g", "allowed_in": "Raman", "gruneisen_parameter": 0.09, "slope_cm-1_per_GPa": 1.6, "kinetic_energy_and_motion": "O 100%; stretches Mo–O symmetrically"}, {"frequency_cm-1": 939, "symmetry": "A1u", "allowed_in": "neither Raman nor infrared", "gruneisen_parameter": 0.19, "slope_cm-1_per_GPa": 3.4, "kinetic_energy_and_motion": "O 81%, Mo 19%; stretches Mo–O antisymmetrically"}], "bulk_modulus_GPa": 52, "percent_change_of_axes_for_1_percent_of_volume": {"a": 0.43, "c": 0.14}}, "ground_state": {"method": "r²SCAN", "program": "our DFT code", "energy_above_hull_meV_per_atom": 0, "magnetic_order_without_4f_moments": "none"}, "notes_on_the_results": {"notes": ["A separate calculation of its harmonic spectrum, by frozen waves, found no imaginary mode at its own wavevectors."]}, "run_times": {"this_property": ["Our DFT code, r²SCAN relaxation in a fixed cell, 5 runs (24 atoms, 100 k-points): from 10 s (1 step) to 22 s (4 steps) on 16 vCPUs (AMD EPYC), summing to 81 s.", "Our DFT code, r²SCAN DFPT Γ-point phonons with their ground state, 3 runs (24 atoms, 36 k-points): 4.9 to 8.8 min each on 16 vCPUs (Intel Xeon), summing to 21 min.", "Together these used 6.0 vCPU-hours."]}}